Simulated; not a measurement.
{"formula": "C4H16B5NO11", "space_group": "P1", "property": "spin–orbit splittings at the band edges", "method": {"name": "r²SCAN with spin–orbit coupling", "program": "dft", "known_error": "In our tests on 11 semiconductors with no atom heavier than tellurium, r²SCAN's split-off energies were typically 5% under the measured ones (in Carrier and Wei, arXiv:cond-mat/0403409), while its gaps are usually too narrow, and its spin splittings have had only one test against measurement (Sakano et al., arXiv:1205.3005)."}, "notes": ["The bands, and so the gap, were made self-consistent with spin–orbit coupling, with no atom moved.", "The remaining notes are on the crystal's structure and ground state.", "In a crystal of molecules, the gap in r²SCAN+rVV10 was typically 35 to 45% narrower than by G₀W₀ in our tests."], "structure": {"cell": {"a": 8.746, "b": 9.381, "c": 9.658, "alpha": 73.68, "beta": 74.71, "gamma": 62.94}, "sites": [["C", "1a", 0, 0, 0], ["C", "1a", 0.0453, 0.4421, 0.7784], ["C", "1a", 0.0274, 0.7152, 0.6234], ["C", "1a", 0.1132, 0.7909, 0.22], ["C", "1a", 0.1351, 0.8321, 0.0531], ["C", "1a", 0.3182, 0.8183, 0.9873], ["C", "1a", 0.7565, 0.6632, 0.7219], ["C", "1a", 0.9507, 0.5881, 0.6678], ["H", "1a", -0.0057, 0.6975, 0.0733], ["H", "1a", 0.0098, 0.0247, 0.8812], ["H", "1a", 0.0215, 0.0916, 0.0313], ["H", "1a", 0.1112, 0.4649, 0.4965], ["H", "1a", 0.0852, 0.7373, 0.9003], ["H", "1a", 0.1229, 0.8847, 0.2593], ["H", "1a", 0.184, 0.3841, 0.7364], ["H", "1a", 0.167, 0.6553, 0.5852], ["H", "1a", 0.193, 0.0138, 0.5669], ["H", "1a", 0.2071, 0.5932, 0.0197], ["H", "1a", 0.2162, 0.6726, 0.2552], ["H", "1a", 0.3355, 0.8427, 0.8683], ["H", "1a", 0.3368, 0.9093, 0.0224], ["H", "1a", 0.4161, 0.6972, 0.0237], ["H", "1a", 0.4228, 0.8463, 0.4265], ["H", "1a", 0.4351, 0.3475, 0.4193], ["H", "1a", 0.431, 0.2948, 0.98], ["H", "1a", 0.6151, 0.0969, 0.3338], ["H", "1a", 0.6348, 0.1384, 0.7799], ["H", "1a", 0.6481, 0.5911, 0.3375], ["H", "1a", 0.7045, 0.5711, 0.7483], ["H", "1a", 0.6872, 0.7648, 0.6406], ["H", "1a", 0.7322, 0.7084, 0.8214], ["H", "1a", 0.8663, 0.8855, 0.3065], ["H", "1a", 0.8684, 0.0118, 0.0504], ["H", "1a", 0.8674, 0.4206, 0.1917], ["H", "1a", 0.8877, 0.8764, 0.7516], ["H", "1a", 0.9169, 0.4543, 0.545], ["H", "1a", 0.9412, 0.6252, 0.4423], ["H", "1a", 0.9919, 0.351, 0.8047], ["H", "1a", 0.969, 0.8077, 0.5323], ["H", "1a", 1.0303, 0.4809, 0.8793], ["B", "1a", 0.108, 0.2591, 0.207], ["B", "1a", 0.3023, 0.2982, 0.311], ["B", "1a", 0.4139, 0.0626, 0.1882], ["B", "1a", 0.4443, 0.6625, 0.5915], ["B", "1a", 0.4431, 0.4526, 0.7992], ["B", "1a", 0.6293, 0.9822, 0.9633], ["B", "1a", 0.6324, 0.7757, 0.1746], ["B", "1a", 0.6411, 0.3728, 0.5691], ["B", "1a", 0.7551, 0.1434, 0.4381], ["B", "1a", 0.9505, 0.1722, 0.5489], ["O", "1a", 0.1097, 0.1229, 0.5833], ["O", "1a", 0.1431, 0.3591, 0.2663], ["O", "1a", 0.2327, 0.1108, 0.1844], ["O", "1a", 0.3207, 0.3894, 0.3883], ["O", "1a", 0.3765, 0.8236, 0.5315], ["O", "1a", 0.3877, 0.6159, 0.7374], ["O", "1a", 0.3859, 0.4142, 0.9442], ["O", "1a", 0.433, 0.1556, 0.2786], ["O", "1a", 0.4984, 0.8879, 0.2492], ["O", "1a", 0.5031, 0.0975, 0.0377], ["O", "1a", 0.5487, 0.3365, 0.717], ["O", "1a", 0.5651, 0.5485, 0.511], ["O", "1a", 0.6247, 0.2857, 0.4729], ["O", "1a", 0.6908, 0.0201, 0.819], ["O", "1a", 0.7016, 0.821, 0.0316], ["O", "1a", 0.7034, 0.615, 0.2355], ["O", "1a", 0.7309, 0.0532, 0.364], ["O", "1a", 0.8242, 0.3193, 0.5782], ["O", "1a", 0.9146, 0.081, 0.4819], ["O", "1a", 0.9473, 0.3116, 0.1734], ["O", "1a", 0.9504, 0.7796, 0.2794], ["O", "1a", 1.0053, 0.79, 0.7392], ["N", "1a", 0.1044, 0.7063, 0.0087], ["N", "1a", 0.98, 0.5298, 0.5295]], "relaxed_in": "r²SCAN+rVV10", "starting_structure": "a measured one from the Crystallography Open Database"}, "values": {"r²SCAN_gap_without_the_coupling_eV": 6.17, "r²SCAN_gap_with_the_coupling_eV": 6.17, "valence_top_at": "Γ", "conduction_bottom_at": "Γ", "valence_spin_splitting_meV": 0, "valence_spin_splitting_coefficient_α_eV_Å": "under 0.05", "conduction_spin_splitting_meV": 0, "conduction_spin_splitting_coefficient_α_eV_Å": "under 0.05"}, "ground_state": {"method": "r²SCAN+rVV10", "program": "dft", "energy_above_hull_meV_per_atom": 43, "magnetic_order": "none"}, "notes_on_the_results": {"notes": ["Without the coupling, neither edge is a threefold level that lies clear of the other bands, so no split-off energy is given.", "Spins at the valence edge: the band's two branches lie within 1 meV of each other. Near Γ they have no splitting that is linear in k, or one with a coefficient under 0.05 eV Å.", "Spins at the conduction edge: the band's two branches lie within 1 meV of each other. Near Γ they have no splitting that is linear in k, or one with a coefficient under 0.05 eV Å."]}, "run_times": {"this_property": ["r²SCAN single point, 2 runs (74 atoms): 13 s (18 k-points) and 33 s (72 k-points) on 16 vCPUs (AMD EPYC).", "r²SCAN single point with band energies, 2 runs (74 atoms, 18 k-points): 41 s (bands at 97 k-points) and 58 s (bands at 15 k-points) on 16 vCPUs.", "r²SCAN+SOC single point with band energies (74 atoms, 18 k-points, with a search for the band edges over many further k-points): 2.5 min on 16 vCPUs (AMD EPYC).", "Together these used 78 vCPU-minutes."]}}